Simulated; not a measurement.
{"formula": "La2MgRh5B2", "space_group": "P4/mbm", "property": "relaxed structure and formation energy", "method": {"name": "r²SCAN", "program": "dft", "known_error": "On alloys and other crystals with few anions or none in our tests, it missed measured formation enthalpies by 0.05 eV per atom and volumes by 1.5% on average. Its competing phases and elements may have used any of our builds. Put on one zero, their energies agreed within 0.13 meV per atom in nine of ten, but about one magnetic run in fifty ended in another state."}, "notes": ["A learned potential took the relaxation's first steps, and DFT finished it. No distortion of lower symmetry was looked for, except any that an order of spins or orbitals brings, so the crystal may be unstable against one.", "The hull is built from a list of measured and predicted phases of these elements, in the same method. Most of those were relaxed by a learned potential and then loosely by DFT, which in a few left the potential's cell as it was.", "In our tests the cohesive energies of 22 transition metals missed by 0.4 eV per atom on average, and a compound carries its elements' errors in proportion.", "The states at the Fermi level are averaged over about 0.1 eV.", "A label such as Rh1 counts that element's sites, in the structure's order.", "Our list of phases has no other structure of this formula, so none was compared."], "structure": {"cell": {"a": 9.882, "c": 3.215}, "sites": [["La", "4g", 0.1775, 0.6775, 0], ["Mg", "2a", 0, 0, 0], ["Rh", "2c", 0, 0.5, 0.5], ["Rh", "8j", 0.0699, 0.2314, 0.5], ["B", "4g", 0.3798, 0.8798, 0]], "relaxed_in": "r²SCAN", "before_relaxation": {"source": "a calculated one from the Alexandria database", "space_group": "P4/mbm", "cell": {"a": 9.899, "c": 3.249}, "sites": [["La", "4g", 0.1768, 0.6768, 0], ["Mg", "2a", 0, 0, 0], ["Rh", "2c", 0, 0.5, 0.5], ["Rh", "8j", 0.0702, 0.2298, 0.5], ["B", "4g", 0.3789, 0.8789, 0]]}}, "values": {"formation_energy_eV_per_atom": -0.66, "energy_above_hull_meV_per_atom": 55, "cohesive_energy_eV_per_atom": 5.58, "band_gap_eV": 0.0, "states_at_fermi_level_per_eV_per_atom": 0.34, "unenhanced_sommerfeld_coefficient_mJ_per_K2_per_mol_of_atoms": 0.8, "density_g_per_cm3": 8.87, "volume_Å3_per_atom": 15.7, "magnetic_order": "none", "dimensions_of_bonding": 3, "is_polar": false, "nearest_neighbours_Å": {"Rh–B": 2.23, "La–B": 2.83, "Mg–Rh": 2.88}, "neighbours": {"La": "3 B (1 at 2.83 and 2 at 3.00 Å), 10 Rh (2 at 2.96, 4 at 3.02 and 4 at 3.06 Å) and 2 La at 3.22 Å", "Mg": "8 Rh at 2.88 Å and 2 Mg at 3.22 Å", "Rh1": "4 B at 2.32 Å, 4 Rh at 2.74 Å and 4 La at 2.96 Å", "Rh2": "2 B at 2.23 Å (92° apart), 2 Rh at 2.74 and 2.78 Å, 2 Mg at 2.88 Å and 4 La (2 at 3.02 and 2 at 3.06 Å)", "B": "6 Rh (4 at 2.23 and 2 at 2.32 Å) and 3 La (1 at 2.83 and 2 at 3.00 Å) [BRh₆La₃ tricapped trigonal prism]"}, "shortest_distances_of_other_pairs_Å": {"La–Mg": 3.64}, "lowest_mixture_of_other_formulas": [{"formula": "Mg3Rh5B2", "space_group": "P4/mbm", "share_of_atoms": 0.333, "formation_energy_eV_per_atom": -0.598, "structure_is_from": "the Materials Project"}, {"formula": "La2Rh5B4", "space_group": "Fmmm", "share_of_atoms": 0.293, "formation_energy_eV_per_atom": -0.762, "structure_is_from": "the Materials Project"}, {"formula": "LaRh", "space_group": "P6_3/mmc", "share_of_atoms": 0.24, "formation_energy_eV_per_atom": -0.812, "structure_is_from": "Alexandria"}, {"formula": "LaRh3B", "space_group": "Pm-3m", "share_of_atoms": 0.133, "formation_energy_eV_per_atom": -0.733, "structure_is_from": "the Materials Project"}], "energy_above_that_mixture_meV_per_atom": 55}, "notes_on_the_results": {"notes": ["The formation energy is relative to double hcp La, hcp Mg, fcc Rh and α-rhombohedral B.", "No lower state came from starting with parallel spins."]}, "run_times": {"relaxation_and_ground_state": ["The learned potential PET-MAD, first guess at the structure, which DFT may not use (20 atoms): 14 s on 4 vCPUs (AMD EPYC).", "r²SCAN single point, 4 runs (20 atoms): from 22 s (108 k-points, light settings) to 39 s (32 k-points, spin-polarised) on 4 vCPUs (Intel Xeon), summing to 2.2 min.", "r²SCAN single point (20 atoms, 288 k-points): 11 s on 16 vCPUs (AMD EPYC).", "r²SCAN relaxation (20 atoms, 126 k-points, 5 steps): 21 s on 16 vCPUs (Intel Xeon).", "r²SCAN single point with band energies (20 atoms, 144 k-points, bands at 84 k-points): 22 s on 16 vCPUs (Intel Xeon).", "Together these used 24 vCPU-minutes."]}}